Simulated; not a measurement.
{"formula": "Hf2Ni2AlBi", "space_group": "I-42d", "property": "spin–orbit splittings at the band edges", "method": {"name": "r²SCAN with spin–orbit coupling", "program": "dft", "known_error": "In our tests on 11 semiconductors with no atom heavier than tellurium, r²SCAN's split-off energies were typically 5% under the measured ones (in Carrier and Wei, arXiv:cond-mat/0403409), while its gaps are usually too narrow, and its spin splittings have had only one test against measurement (Sakano et al., arXiv:1205.3005)."}, "notes": ["The bands, and so the gap, were made self-consistent with spin–orbit coupling, with no atom moved.", "The remaining notes are on the crystal's structure and ground state.", "Without spin–orbit coupling, the gap in r²SCAN of a compound of Pb, Bi or Po can be far wider than the real one, as it is in PbTe and Bi₂Te₃."], "values": {"r²SCAN_gap_without_the_coupling_eV": 0.55, "r²SCAN_gap_with_the_coupling_eV": 0.49, "valence_top_at": "Γ", "conduction_bottom_at": "Γ", "valence_spin_splitting_meV": 0, "valence_spin_splitting_coefficient_α_eV_Å": "under 0.05", "conduction_spin_splitting_meV": 0, "conduction_spin_splitting_coefficient_α_eV_Å": 0.17}, "structure": {"cell": {"a": 6.054, "c": 12.095}, "sites": [["Hf", "8c", 0, 0, 0.242], ["Ni", "8d", 0.2377, 0.25, 0.125], ["Al", "4a", 0, 0, 0], ["Bi", "4b", 0, 0, 0.5]], "relaxed_in": "r²SCAN", "starting_structure": "a calculated one from the Open Quantum Materials Database"}, "ground_state": {"method": "r²SCAN", "program": "dft", "energy_above_hull_meV_per_atom": 4, "magnetic_order": "none"}, "notes_on_the_results": {"notes": ["Without the coupling, the valence edge at Γ has three levels within 19 meV. With it, the second pair of levels there lies 92 meV lower than the first, and the third 104 meV lower. The closest fit to one threefold level has a split-off energy of 97 meV, with the reverse of the coupling's sign in p orbitals. That doesn't count as a value, since without the coupling another level lies 448 meV lower, and the coupling here may be strong enough to mingle the two.", "Without the coupling, the conduction edge isn't a threefold level that lies clear of the other bands, so it gets no split-off energy.", "Spins at the valence edge: the band's two branches lie within 1 meV of each other. Near Γ they have no splitting that is linear in k, or one with a coefficient under 0.05 eV Å. The fit gives about 0.012, which is too small to be resolved here.", "Spins at the conduction edge: the band's two branches lie within 1 meV of each other. Near Γ they part by 2αk, with a linear coefficient α of 0.17 eV Å across [0 0 1] and next to nothing along it. The spins turn the opposite way to k as k goes round the point, in Dresselhaus's pattern. Their component along any one axis makes up at most 50% of their squared length, with each direction of k weighted by its splitting squared. Rashba's pattern makes up 0% of the spins' squared length, with the same weights."]}, "run_times": {"this_property": ["r²SCAN+SOC single point with band energies (12 atoms, 75 k-points, with a search for the band edges over many further k-points): 52 s on 16 vCPUs (AMD EPYC)."]}}